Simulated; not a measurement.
{"property": "adsorption energy", "adsorbate": "AcOH", "adsorbate_name": "acetic acid", "adsorbate_formula": "C2H4O2", "surface": "TiN(111), with a full layer of O in the places of the next N", "series": ["Adsorption of the carboxylic acids, RCOOH, on TiN(111), with a full layer of O in the places of the next N, changing the group R", "Adsorption of AcOH on TiN(111), changing how the surface is ended"], "definition": "The energy of the slab with one adsorbate, less those of the relaxed clean slab and the free adsorbate, so that a negative one means binding. It has no zero-point, thermal or spin–orbit term.", "method": "Plane-wave PAW DFT, with a dipole correction and Gaussian smearing of 0.2 eV, extrapolated to none. r²SCAN+rVV10 relaxed the slabs at a cutoff of 570 eV with a shifted 2×2 mesh, and their energies are single points with a shifted 3×3 mesh. rev-vdW-DF2 and vdW-DF2 each relaxed the lowest structure and its references again, with no search of its own (so a looser form may be lower in it) and with the slab scaled to its own lattice, at 510 eV (570 for vdW-DF2). The free adsorbate is in a box, at Γ with 0.01 eV of smearing. The DFT code's cutoffs are the middle of a smooth edge, and its single points have its search for lower electronic states. The slab's runs have no spin.", "slab": "The slab was cut from the bulk crystal, with 7 atomic layers, of which 4 are Ti. The lowest 3 are held at the bulk's places. A held layer of O covers its back. Its cell has 48 Ti, 36 N and 24 O, and one adsorbate on one side, which is 1.08 per nm².", "search": "The learned potential PET-MAD with D3 and another learned potential proposed poses from 240 starts and 48 further moves. DFT took a few steps in 11 trials, and went on to relax 5. The search was for the whole molecule, and didn't look for its reactions, whose products may lie much lower. Starts were put in contact, so a barrier may lie between the gas and a structure here.", "known_errors": "This sort of face wasn't checked against measurements. On others r²SCAN+rVV10 mostly bound small adsorbates too strongly, with mean errors of 23% for atoms, radicals and CO on bare metals, 31% for other molecules there and 41% on bare conducting compounds. Against the RPA on its own structures, on Cu, Ru, Mo and TiN, r²SCAN+rVV10 bound molecules more strongly by 0.42 eV on average (44%, in 38 cases), and atoms and radicals by 0.45 eV (12%, in 17). rev-vdW-DF2 did so by 21% and 13%. In 70 random cases, two searches that were at least as thorough as this one differed by over 0.05 eV in five (by up to 1.2 eV, or about 50%), and in a sixth only one of them found a minimum with the molecule whole. So a lower structure is missed in a few per cent or more. In 25 cases, 1.3 to 2 times the area moved the energy by 0.02 eV on average (1%), and 0.19 at most. On ten metallic faces two more held layers moved CO's and O's energies by 0.06 eV on average (2%), and by 0.13 at most.", "notes": ["The full, ordered layer is an idealised ending."], "adsorption_energy_eV": {"r²SCAN+rVV10": -0.83, "rev-vdW-DF2": -0.71, "vdW-DF2": -1.24}, "agreement": "The 3 functionals agree on the sign. They span 0.53 eV, or 64% of r²SCAN+rVV10's value.", "lower_product_from_another_start": {"about": "So in r²SCAN+rVV10 the whole adsorbate is at best metastable. The barrier to this wasn't calculated and may be high, and other products may lie lower.", "binding": "It is split into C2H3O2 (bonded to the surface's Ti) and H (bonded to the surface's O). Within the adsorbate 1 O–H bond opened. Within the slab 3 Ti–N bonds opened.", "energy_from_the_same_zero_eV": {"r²SCAN+rVV10": -1.31, "rev-vdW-DF2": -1.1, "vdW-DF2": -1.73}}, "in_r²SCAN+rVV10": {"geometry": {"about": "A bond here is a distance within 0.4 Å of the sum of two covalent radii, or 0.3 Å with H.", "binding": "1 of its O is bonded to 1 Ti of the surface. It donates 1 hydrogen bond. Within the slab 3 Ti–N bonds opened.", "bonds_to_the_surface": {"adsorbate O (which had bonds to 1 C) to surface Ti (which had 3 N and 3 O among its neighbours)": {"ang": [1.99], "bond_index_ICOBI": [0.51]}}, "hydrogen_bonds_ang": [{"adsorbate O–H···O": 1.58}], "height_of_its_lowest_O_over_the_outermost_O_ang": 2.47, "its_most_changed_bonds_free_and_adsorbed_ang": {"C–O": [[1.356, 1.285], [1.203, 1.259]], "O–H": [[0.968, 1.022]], "C–C": [[1.496, 1.483]]}, "largest_move_in_the_slab_but_for_H_ang": {"Ti": 1.47}, "shortest_distance_to_its_periodic_images_ang": 8.11}, "parts_of_the_energy_eV": {"straining_the_slab": 1.48, "straining_the_adsorbate": 0.28, "joining_the_two_in_those_shapes": -2.59}, "rVV10's_term_within_the_whole_eV": -0.13, "bader_charges_e": {"net_on_the_adsorbate's_atoms": 0.09, "at_its_closest_bonds_before_and_after": {"adsorbate O (which had bonds to 1 C)": [-1.23, -1.25], "surface Ti (which had 3 N and 3 O among its neighbours)": [2.09, 2.21]}}, "dipole_of_the_free_adsorbate_debye": 1.77, "work_function_clean_and_covered_eV": [5.64, 3.26], "d_band_centre_of_the_clean_site_from_the_fermi_level_eV": {"Ti": 0.69}, "other_relaxed_structures": [{"binding": "No atom of it is within bonding distance of the surface, and it has no ordinary hydrogen bond.", "energy_from_the_same_zero_eV": -0.38}], "structure": {"about": "In Å, from the slab's nearest atom, with z along the outward normal.", "cell_ang": [[10.347, 0.0, 0.0], [-5.174, 8.961, 0.0], [0.0, 0.0, 30.0]], "adsorbate": ["C 0.30 -0.40 4.48", "C 0.26 -0.35 3.00", "O 0.77 -1.29 2.33", "O -0.32 0.66 2.46", "H -0.33 -1.22 4.81", "H -0.04 0.54 4.91", "H 1.32 -0.63 4.79", "H -0.30 0.57 1.44"], "nearest_atoms_of_the_slab": ["O 0.00 0.00 0.00", "Ti 0.90 -1.56 0.37", "O 0.03 2.91 -0.18", "O -2.54 1.43 -0.18", "O 2.66 -1.57 -0.03", "O 0.03 -3.09 -0.03", "Ti 0.94 1.42 -1.23", "Ti -1.69 -0.10 -1.22", "O 2.62 1.43 -0.16", "O -2.55 -1.56 -0.16", "Ti -1.68 2.94 -1.04", "N 1.78 -0.04 -2.38", "N -0.86 -1.56 -2.38", "N 1.79 -3.10 -2.38"]}}, "as_the_other_functionals_relaxed_it": {"rev-vdW-DF2": {"lattice_longer_by_percent": 0.1, "bond_from_its_O_to_Ti_ang": 2.0}, "vdW-DF2": {"lattice_longer_by_percent": 2.5, "bond_from_its_O_to_Ti_ang": 2.05}}, "orbital_levels_from_the_vacuum_eV": {"about": "An empty level within 1.2 eV of the vacuum is left out.", "r²SCAN+rVV10": {"free_adsorbate": {"highest_filled": -6.82}}}, "runs_below": "They are those on the slab with its adsorbate, and any that ran out of memory. The references' had like inputs, and are left out with their warnings. The first steps were stopped after six on purpose, which the DFT code can call a failure.", "run_times": ["relaxations with a learned potential, and not DFT (116 atoms): 18 s on one shared H100.", "search for poses with the learned potential PET-MAD-S 1.6.0 and D3 (116 atoms): 1,597 s on 16 vCPUs (AMD EPYC).", "r²SCAN+rVV10 first steps from several poses in the DFT code, 4 runs (116 atoms): 322 to 1,074 s each on 8 vCPUs (AMD EPYC).", "r²SCAN+rVV10 relaxation, 5 runs (116 atoms): 131 to 1,258 s each on 8 vCPUs (AMD EPYC, Intel Xeon).", "run in the DFT code that needed more memory, 2 runs: 558 to 765 s each on 8 vCPUs (AMD EPYC).", "r²SCAN+rVV10 single point (116 atoms): 517 s on 16 vCPUs (AMD EPYC).", "r²SCAN+rVV10 single point, 2 runs (116 atoms): 762 to 824 s each on 8 vCPUs (AMD EPYC, Intel Xeon).", "rev-vdW-DF2 relaxation, 2 runs (116 atoms): 486 to 732 s each on 8 vCPUs (AMD EPYC).", "rev-vdW-DF2 single point, 2 runs (116 atoms): 149 to 163 s each on 8 vCPUs (AMD EPYC).", "vdW-DF2 relaxation, 2 runs (116 atoms): 547 to 836 s each on 8 vCPUs (AMD EPYC).", "vdW-DF2 single point, 2 runs (116 atoms): 180 to 215 s each on 8 vCPUs (AMD EPYC)."]}